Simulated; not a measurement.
{"formula": "LaGaO3", "space_group": "R-3c", "property": "point defect", "of": {"defect": "O vacancy"}, "method": {"name": "r²SCAN supercell at one k-point, searched from several starting structures in PBEsol, corrected for its size, and set against HSE06's band edges", "program": "VASP 6.6.1, with our DFT code for the band edges and the permittivity, and pydefect 0.10.1 for the correction", "known_error": "Seven anion vacancies' levels were 0.6 eV from measured ones on average; formation energies were 0.5 eV off for Schottky and Frenkel pairs, nearly all in halides, and a like calculation of neutral oxygen vacancies was 0.8 eV off."}, "notes": ["Charges from +2 to −2 were calculated, in a supercell of 60 atoms whose images lie 9.5 Å apart. There, at one mean-value k-point, away from Γ, VASP relaxed 13 defect structures with PBEsol, and then, with r²SCAN, the best at each charge that the defect held. A relaxation stops, often at its first step in the second functional, once it is predicted to gain under 4 meV more in the first or 8 meV in the second, and that gain is counted. One that runs out of steps may have up to 50 meV left. The size correction (after Kumagai and Oba) uses a static permittivity of 25 to 42 by axis.", "The remaining notes are on the crystal's structure and ground state.", "The gap in r²SCAN is typically 20 to 30% too narrow, by our tests."], "caution": "Some of these results are doubtful; see the notes after them.", "values": {"host_band_gap_eV": 5.47, "stable_charges": [2, 1, 0, -2], "transition_levels": [{"charges": "+2/+1", "above_valence_band_eV": 3.38, "below_conduction_band_eV": 2.09}, {"charges": "+1/0", "above_valence_band_eV": 3.44, "below_conduction_band_eV": 2.03}, {"charges": "0/-2", "above_valence_band_eV": 5.01, "below_conduction_band_eV": 0.46}], "formation_energy_with_fermi_level_at_valence_band_top_eV": {"+2": -4.83, "+1": -1.45, "0": 2.0, "-1": 7.11, "-2": 12.02}, "formation_energy_with_fermi_level_in_mid_gap_eV": 0.64, "growth_for_these_energies": {"favours_the_defect": "most", "chemical_potentials_from_elements_at_0_K_eV": {"O": -3.66}, "in_equilibrium_with": ["elemental Ga", "solid La₄Ga₂O₉ from the Materials Project"]}, "opposite_growth": {"chemical_potentials_from_elements_at_0_K_eV": {"O": -1.1}, "in_equilibrium_with": ["O₂ gas at 1000 K and 1 bar"], "adds_to_formation_energy_eV": 2.56}, "unpaired_electrons": {"+2": 0, "+1": 1, "0": 0, "-2": 0}, "capture_of_a_carrier": {"charge_before": 1, "captures": "hole", "zero_phonon_line_eV": 3.38, "relaxation_energy_eV": 1.07, "mean_phonon_energy_meV": 47, "huang_rhys_factor": 22.5, "classical_barrier_to_nonradiative_capture_eV": 1.25, "emission_peak_if_radiative_eV": 2.31, "emission_width_at_300_K_eV": 0.62}}, "structure": {"cell": {"a": 5.531, "c": 13.351}, "sites": [["La", "6a", 0, 0, 0.25], ["Ga", "6b", 0, 0, 0], ["O", "18e", 0.4389, 0, 0.25]], "relaxed_in": "r²SCAN", "starting_structure": "a calculated one from the Materials Project"}, "ground_state": {"method": "r²SCAN", "program": "our DFT code", "energy_above_hull_meV_per_atom": 0, "magnetic_order": "none"}, "notes_on_the_results": {"notes": ["Aligned by the mean electrostatic potential, HSE06's valence-band top lies 0.75 eV below r²SCAN's, and its conduction-band bottom 0.28 eV above r²SCAN's, whose gap is 4.44 eV with the supercell's settings. Unless it is said below, a deep level stays put while those edges move, so its depth changes by that edge's shift.", "The level (0/−2) takes more than one electron at once (negative U), and there the charge −1 lies 0.11 eV higher.", "At a charge of +2, its 2 nearest Ga (at first 1.98 Å away) move about 0.15 Å outwards. At a charge of +1, with one unpaired electron, its 2 nearest Ga (at first 1.98 Å away) move about 0.05 Å outwards. At a charge of 0, its 2 nearest Ga (at first 1.98 Å away) move about 0.2 Å inwards. At a charge of −2, its 2 nearest Ga (at first 1.98 Å away) move about 0.25 Å inwards.", "At a charge of +1 the defect can capture a hole from the valence-band top, which frees 3.38 eV. The atoms then move, by 2.9 amu^½ Å in mass-weighted distance, and give 1.07 eV to phonons, so the emission peaks at 2.31 eV. Of that relaxation, 0.36 eV is the correction for the cell's size, mostly for the ions' polarisation beyond it. The motion and its forces are only those within the cell. By the forces that set off that motion, the phonons' mean energy is 47 meV, and so the Huang–Rhys factor is 23. That makes the band 0.53 eV wide at half its height in the cold, and 0.62 eV at 300 K. The two states' parabolas cross 1.3 eV up, which is the classical barrier to capture without light. Any error in HSE06's gap passes into these energies. Stiff modes rule the phonons' mean energy, so the Huang–Rhys factor is a lower bound. The hole is taken from its band's edge, though by this method it first traps itself in this crystal, by 0.34 eV, which would lower the zero-phonon line by as much. In our tests in GaN, this method's emission peaks were 0.15 to 0.9 eV too low.", "Much of the conduction-band bottom lies on La, whose 4f levels r²SCAN misplaces, so the defect's levels are less sure than usual.", "O₂ is taken as no richer than at 1000 K and 1 bar, and all else is at 0 K. With the Fermi level less than 2.42 eV above the valence-band top its energy is below zero, so it would form until it had pushed the Fermi level back.", "The charge +1 is stable by only 0.03 eV, which is within this method's error, so it may not be stable at all. HSE06 often makes so wide a gap too narrow, by a few tenths of an eV or, in the widest, by over 2 eV, so levels may lie further from one edge or both than is given, and one just inside the true gap may be missed. The edges' error also passes into the formation energies of charged states, and of those with a shallow or localised carrier.", "Another form of this crystal is 1 meV per atom lower, so this one may be unstable to a distortion that this supercell can't hold."]}, "run_times": {"this_property": ["Our DFT code, r²SCAN single point (10 atoms, 80 k-points): 5 s on 4 vCPUs (AMD EPYC).", "Our DFT code, HSE06 single point with band energies (10 atoms, 50 k-points, bands at 1 k-point): 29 s on 16 vCPUs (AMD EPYC).", "Our DFT code, r²SCAN single point with band energies (10 atoms, 243 k-points, bands at 4 k-points): 6 s on 4 vCPUs (AMD EPYC).", "Our DFT code, r²SCAN DFPT Γ-point phonons, permittivity and Born charges with their ground state (10 atoms, 80 k-points, further k-points of its own for the field's response): 20 s on 16 vCPUs (AMD EPYC).", "pydefect, finite-size charge corrections, 16 runs: 2 to 3 s each on 4 vCPUs (AMD EPYC), summing to 36 s.", "Its runs, timed or not, include those on the perfect crystal, and any on an element, but not those behind its hull of competing phases."]}}